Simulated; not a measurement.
{"formula": "K2CoCl4F2", "space_group": "C2/m", "property": "band gap", "method": {"name": "HSE06, without phonons or spin–orbit coupling", "program": "dft", "known_error": "In our tests on 44 magnetic insulators of 3d metals, HSE06 missed the measured gap, mostly an edge of absorption, by 0.7 eV on average, and was usually too wide."}, "notes": ["Whether the gap is direct is judged in the zone of the magnetic cell, which is twice as large as the crystal's primitive cell and folds its bands.", "The remaining notes are on the crystal's structure and ground state.", "r²SCAN+U can choose the wrong magnetic order, or give one to a crystal that really has none."], "values": {"band_gap_eV": 1.77, "gap_type": "indirect, but nearly direct", "least_direct_gap_eV": 1.78, "sizes_of_the_largest_moments_within_atomic_spheres_μB": {"Co": 1.15}}, "structure": {"cell": {"a": 11.107, "b": 6.725, "c": 6.709, "beta": 126.46}, "sites": [["K", "4i", 0.249, 0, 0.7935], ["Co", "2a", 0, 0, 0], ["Cl", "8j", 0.0289, 0.238, 0.2619], ["F", "4i", 0.1965, 0, 0.1431]], "relaxed_in": "r²SCAN+U (U = 2.3 eV on Co)", "starting_structure": "a calculated one from the Alexandria database"}, "ground_state": {"method": "r²SCAN+U", "program": "dft", "energy_above_hull_meV_per_atom": 123, "band_gap_eV": 0.83, "magnetic_order": "antiferromagnetic"}, "run_times": {"this_property": ["HSE06 single point with band energies (18 atoms, 24 k-points, bands at 4 k-points, spin-polarised): 89 s on 16 vCPUs (Intel Xeon)."]}}